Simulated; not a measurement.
{"formula": "La2Au4Al3", "space_group": "Cmce", "property": "Bader charges", "method": {"name": "r²SCAN, with Bader's analysis of the density", "program": "our DFT code", "known_error": "In our tests on over 100 crystals, our DFT code's and VASP's mean charges of an element differed by 0.01 e in the median, and by about 0.3 e at most, in perchlorates, where our DFT code's match a calculation with all the electrons."}, "notes": ["Sites are numbered by element in the order of the structure's list, and are given only where an element's atoms differ by 0.05 e or more.", "A Bader charge is not an oxidation state: in a salt it's usually smaller, and in an alloy it also counts how the atoms share the space.", "Our own script averages the atoms' charges, and gives any maximum of the density on a bond between two like atoms of a non-metal or metalloid to those atoms.", "Electrons between the atoms, as in an electride, count as an atom's unless the density has a maximum there.", "The values leave out spin–orbit coupling."], "values": {"mean_charges_e": {"La": 1.52, "Au": -1.82, "Al": 1.41}, "charges_of_unlike_sites_e": {"Au1": -1.56, "Au2": -2.07, "Al1": 1.49, "Al2": 1.36}, "mean_basin_volumes_Å3": {"La": 21.4, "Au": 28.5, "Al": 10.2}}, "structure": {"cell": {"a": 6.148, "b": 16.015, "c": 7.618}, "sites": [["La", "8f", 0, 0.1097, 0.4087], ["Au", "8e", 0.25, 0.441, 0.25], ["Au", "8f", 0, 0.1814, 0.0198], ["Al", "4a", 0, 0, 0], ["Al", "8e", 0.25, 0.2705, 0.25]], "relaxed_in": "r²SCAN", "starting_structure": "a calculated one from the Alexandria database"}, "ground_state": {"method": "r²SCAN", "program": "our DFT code", "energy_above_hull_meV_per_atom": 116, "magnetic_order": "none"}, "run_times": {"this_property": ["Our DFT code, r²SCAN single point with Bader charges (18 atoms, 240 k-points): 40 s on 16 vCPUs (Intel Xeon)."]}}